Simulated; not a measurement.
{"formula": "LaNb2N3", "space_group": "Immm", "property": "surface energy and work function", "of": {"face": "(0 1 0)", "termination": "LaNb2N3, with LaNb2N3 at 2.14 Å beneath it as cut"}, "method": {"name": "r²SCAN on a slab", "program": "dft", "known_error": "In our r²SCAN tests, work functions were 0.2 eV too low on average and up to 0.7 (37 faces of 16 crystals), and five elements' mean surface energies within 21% of measurement; compounds' are untested."}, "notes": ["The surface stress is rough: in our test on one face of a metal, it went from 0.8 to 1.9 N/m with the mesh and the thickness.", "The cut breaks 21.6 La–Nb (3.42 Å), 10.8 La–N (2.71 Å), 10.8 Nb–N (2.14 Å) and 10.8 Nb–Nb (3.04 Å) bonds per nm², for the two new faces together.", "The slab is bare and stoichiometric. A learned potential (PET-OMat) chose its cut and starting positions, from which r²SCAN relaxed it. A reconstruction may have been missed, and no other thickness was tried."], "caution": "Some of these results are doubtful; see the notes after them.", "structure": {"cell": {"a": 3.337, "b": 4.274, "c": 11.083}, "sites": [["La", "2a", 0, 0, 0], ["Nb", "4i", 0, 0, 0.312], ["N", "2c", 0.5, 0.5, 0], ["N", "4j", 0.5, 0, 0.1833]], "relaxed_in": "r²SCAN", "starting_structure": "a calculated one from the Alexandria database", "slab": {"atoms": 30, "thickness_A": 10.7, "surface_cell": {"a": 3.34, "b": 11.08, "gamma": 90.0}}}, "values": {"surface_energy_J_per_m2": 1.5, "work_function_eV": 2.56, "tensile_surface_stress_averaged_over_directions_N_per_m": 2.1, "outer_atoms_move_out_from_slab_middle_A": {"Nb": -0.15, "N": {"least": 0.0, "greatest": 0.17}, "La": -0.13}}, "ground_state": {"method": "r²SCAN", "program": "dft", "energy_above_hull_meV_per_atom": 23, "magnetic_order": "none"}, "notes_on_the_results": {"notes": ["Those differ slightly, which adds to the error of any difference between the runs, and can by itself fail a check."]}, "run_times": {"this_property": ["The learned potential PET-OMat, first guess at the structure, which DFT may not use (6 atoms): 12 s on 4 vCPUs (Intel Xeon).", "The learned potential PET-OMat, screening and relaxations of candidate slabs, 3 runs (at most 112 atoms): from 20 s (1 face) to 3.3 min (13 faces) on 16 vCPUs (AMD EPYC), summing to 4.2 min.", "r²SCAN relaxation in a fixed cell, 2 runs (cell with vacuum): 20 s (30 atoms, 44 k-points, 6 steps) and 72 s (48 atoms, 36 k-points, 7 steps) on 16 vCPUs (AMD EPYC).", "r²SCAN single point, 5 runs: from 16 s (30 atoms, 85 k-points, cell with vacuum) to 85 s (48 atoms, 81 k-points, cell with vacuum) on 16 vCPUs, summing to 3.6 min.", "r²SCAN relaxation in a fixed cell (36 atoms, 54 k-points, cell with vacuum, 8 steps): 6.1 min on 16 vCPUs (AMD EPYC).", "r²SCAN single point (36 atoms, 117 k-points, cell with vacuum): 2.2 min on 16 vCPUs (Intel Xeon).", "Together these used 4.7 vCPU-hours.", "These runs were for 3 cuts of its faces together."]}}